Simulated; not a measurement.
{"formula": "KCa2(HPO4)(H2PO4)3·2H2O", "space_group": "P1", "property": "band gap", "method": {"name": "HSE06, without phonons or spin–orbit coupling, but for the values that name the coupling", "program": "dft"}, "notes": ["Coordinates of k are in the reciprocal axes of the conventional cell."], "values": {"band_gap_eV": 7.22, "gap_type": "indirect", "valence_top_at": "zone-boundary point k = (0.5, 0.5, 0.5)", "conduction_bottom_at": "Γ", "least_direct_gap_eV": 7.27, "least_direct_gap_at": "Γ", "band_gap_with_spin_orbit_eV": 7.22}, "structure": {"cell": {"a": 5.65, "b": 6.231, "c": 12.24, "alpha": 76.39, "beta": 84.56, "gamma": 65.21}, "sites": [["K", "1a", -0.0097, -0.0017, 0.0141], ["Ca", "1a", 0.5106, 0.6839, 0.5696], ["Ca", "1a", 0.513, 0.2771, 0.3705], ["H", "1a", 0.1303, 0.056, 0.2669], ["H", "1a", 0.1415, 0.3958, 0.6577], ["H", "1a", 0.2859, 0.3084, 0.1684], ["H", "1a", 0.4679, 0.0413, 0.1713], ["H", "1a", 0.4682, 0.0083, 0.9491], ["H", "1a", 0.486, 0.4714, 0.9648], ["H", "1a", 0.5412, 0.9192, 0.7639], ["H", "1a", 0.7862, 0.6779, 0.7738], ["H", "1a", 0.8747, 0.5687, 0.2787], ["H", "1a", 0.8881, 0.9171, 0.6717], ["H", "1a", 0.9564, 0.4946, 0.9875], ["P", "1a", 0.0083, 0.7701, 0.3708], ["P", "1a", 0.0139, 0.193, 0.5655], ["P", "1a", 0.3326, 0.3723, 0.8333], ["P", "1a", 0.6259, 0.6149, 0.1093], ["O", "1a", 0.0413, 0.5788, 0.2993], ["O", "1a", 0.048, 0.947, 0.6502], ["O", "1a", 0.0637, 0.5307, 0.8686], ["O", "1a", 0.2577, 0.6623, 0.4367], ["O", "1a", 0.2694, 0.1251, 0.5041], ["O", "1a", 0.3664, 0.1529, 0.2208], ["O", "1a", 0.3766, 0.4147, 0.7077], ["O", "1a", 0.3779, 0.0937, 0.8724], ["O", "1a", 0.4149, 0.5672, 0.0634], ["O", "1a", 0.5509, 0.3911, 0.8949], ["O", "1a", 0.5851, 0.8811, 0.0653], ["O", "1a", 0.6404, 0.5484, 0.237], ["O", "1a", 0.6618, 0.8097, 0.7185], ["O", "1a", 0.7534, 0.8393, 0.4327], ["O", "1a", 0.763, 0.3026, 0.5005], ["O", "1a", 0.9035, 0.4464, 0.0681], ["O", "1a", 0.9764, 0.0145, 0.2832], ["O", "1a", 0.9777, 0.3863, 0.6364]], "relaxed_in": "r²SCAN", "starting_structure": "a calculated one from the Materials Project"}, "ground_state": {"method": "r²SCAN", "program": "dft", "energy_above_hull_meV_per_atom": 1, "band_gap_eV": 6.06, "magnetic_order": "none"}, "notes_on_the_results": {"notes": ["Spin–orbit coupling doesn't change the gap in r²SCAN on this structure, and so is taken not to change HSE06's."], "on_the_method": {"known_error": "In our tests on 19 crystals other than halides to which it gave over 6 eV, HSE06 missed the measured gap, mostly an edge of absorption, by 0.65 eV on average, and was usually too narrow."}}, "run_times": {"this_property": ["HSE06 single point with band energies (36 atoms, 18 k-points, bands at 6 k-points): 46 s on 16 vCPUs (AMD EPYC).", "r²SCAN+SOC single point with band energies (36 atoms, 30 k-points, with a search for the band edges over many further k-points): 2.9 min on 16 vCPUs (AMD EPYC).", "Together these used 58 vCPU-minutes.", "Of these, the runs added for a study of the band edges with spin–orbit coupling (methods run: r²SCAN+SOC) used 46 vCPU-minutes.", "A calculation may also rest on runs that weren't added for it."]}}